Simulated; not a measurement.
{"reaction": "[Ru(NH₃)(H₂O)₅]³⁺ + NH₃ ⇌ [Ru(NH₃)₂(H₂O)₄]³⁺ + H₂O", "what": "Binding of NH₃, to give Ru(III) with 2 × ammonia, at a net charge of +3", "ligand": {"name": "ammonia", "as_a_neutral_molecule": "NH₃", "SMILES_without_its_movable_protons,_and_with_its_donors_numbered": "[NH3:1]"}, "about": "An equilibrium in water at 25 °C and infinite dilution, of the sort that decides what wet etches, cleans and polishes dissolve and keep in solution. A complex here has one central atom, and is given in its lowest form found, with whatever number of bound waters that has. Ions and ligands are crossed to fill series, so many of these species would really precipitate, polymerise or react further, or form too slowly to be seen, and none of that is considered.", "series": ["Binding of NH₃, to give M(III) with 2 × ammonia, at a net charge of +3", "Binding of L, with a charge of 0, to give Ru(III) with 2 × L, at a net charge of +3", "Binding of NH₃, to give Ru(III) with n × ammonia, at a net charge of +3"], "method": {"solvent": "There are two models of the water, both inside a continuum. The fuller one gives each solute 12 explicit outer waters, beyond any that are bound to its centre. The other has no outer waters. The continuum has no hydrogen bonds, and hydrates small or highly charged ions too weakly, so without outer waters a reaction that neutralises charge is often too favourable by many powers of ten.", "structures": "The learned potential OrbMol-v2, with a cheap continuum and corrections from DFT, searched the number of bound waters, the donors, the protons' places, the shape and the conformation. The lowest forms were then relaxed in B3LYP-D4 by PySCF, in C-PCM water with SMD's radii, with def2-SVP on H to F, def2-TZVP on heavier atoms (less the main groups' f functions), and diffuse functions on N, chalcogens and halogens. They were ranked by their free energy in ωB97M-V, the main method, less 8 kJ/mol for each bound water, which is our estimate of its gain from outer waters. The lowest was given outer waters, as were any close second and any likely form with one or two more bound waters, which may last only among outer ones. The lowest of those was then taken, by that method and the potential's vibrations, or by DFT's own where those were in doubt. It's used in every method. The model with no outer waters uses the form from which that cluster was begun, which needn't be its own lowest. Except under its clusters, a species is described below as it is with no outer waters.", "outer_waters": "The learned potential searched about 250 arrangements of the outer waters on that form, and B3LYP-D4 relaxed the whole of the likeliest cluster in which the solute keeps its protons and ligands. Its vibrations are from one-sided differences of DFT's forces, less the potential's estimate of their anharmonic error. A solute X has the chemical potential of X(H₂O)₁₂, less that of (H₂O)₁₂ at a twelfth of the liquid's concentration. One minimum so stands for the liquid's many arrangements. Bound waters may come off as it relaxes, which leaves more than 12 outer ones, and those further ones are subtracted at water's own chemical potential. The solute's conformation isn't searched again among the waters, so it may keep an inner hydrogen bond that they would really open. A free ligand, or an ion with only water's ligands, usually has the mean of two or three independent searches. Any CCSD(T) value with outer waters is ωB97M-V's, plus what CCSD(T) changes in the reaction without them, in which each proton is for this counted as H₃O⁺ less H₂O. There is none if a species has another form among the waters.", "free_energies": "All methods share the terms for nuclear motion: a rigid rotor with B3LYP-D4's unscaled harmonic vibrations, from differences of its forces, with Grimme's free-rotor entropy for modes under about 100 cm⁻¹. Small imaginary wavenumbers, which waters' nearly free turns often give, count as real. The terms include the spin's multiplicity and the symmetry number, which for a complex and its clusters is that of its donors on the nearest ideal polyhedron, halved if it's chiral and its ligand isn't. A linear complex has the whole molecule's, if that is larger. Other forms, conformers and orbital degeneracy aren't counted. Solutes are at 1 mol/L, and water is the pure liquid.", "energies": "Final energies are single points by PySCF, in the def2-TZVPD basis with density fitting, in SMD's continuum of water at 25 °C, with SMD18's radii for Br and I and at least 2 Å for each metal. Elements past Kr have def2's scalar-relativistic core potentials, and there is no other relativity, no spin–orbit coupling and no counterpoise correction. The second continuum is C-PCM, with 1.2 times the van der Waals radii (1.32 Å for H, and at least 2.4 Å for metals) and no surface tensions. The values in a vacuum are on the same structures. There most ions with two or more negative charges don't bind their last electrons, which only the basis holds in. Open shells are unrestricted. Several fillings of the centre's open shell were tried where its levels lie close.", "water": "With outer waters, a water molecule's chemical potential is the step from (H₂O)₁₂ to (H₂O)₁₃, by the means of about 16 searches of each. Without them, it's that of one molecule in the continuum, at 55.34 mol/L.", "properties": "Charges, spins and Wiberg's bond orders are of ωB97M-V's orbitals in SMD, in intrinsic atomic orbitals that are built on the free atoms' Hartree–Fock orbitals. The frontier levels are that calculation's too, where the lowest empty one is often a diffuse state, and the dipole is about the centre of mass.", "tests": "Of 464 species that were searched again with twice the starts, 13 came out over 14 kJ/mol lower with outer waters, which is 2.5 powers of ten in a constant, and 13 as much higher. The largest fall was 25 kJ/mol. Of 925 searches of outer waters on ions that had several, 1 ended over 25 kJ/mol above their middle one, or the lower of two. Such a stray is left out, but wouldn't be noticed in a complex with a ligand, which nearly always has only one. In 189 reactions with no outer waters, ωB97M-V/def2-QZVPPD was 2.9 kJ/mol from the main method on average (4.2% of their free energies' mean size). In 189 reactions with no outer waters, ωB97M-V by Psi4 was 0.9 kJ/mol from the main method on average (1.3% of their free energies' mean size).", "runs": "The runs below include those on rival forms, whose warnings needn't apply to the forms that are used."}, "results": [{"model": "with 12 outer waters", "equation": "[Ru(NH₃)(H₂O)₅]³⁺ + NH₃ ⇌ [Ru(NH₃)₂(H₂O)₄]³⁺ + H₂O", "known_error": "Against 553 binding constants that were measured, or follow from measured constants, ωB97M-V's values with 12 outer waters were 2.5 powers of ten off on average (50% of their mean size), with a mean error of +1.8. The other methods' average misses were: PBE0-D3(BJ) 3.3, r²SCAN-D4 2.9, CCSD(T) 2.5 (on 131). Between like-charged cases that differ only in the ion or the ligand, the 2741 changes were off by 67% of their measured mean size, and 92% of the 1754 of a power of ten or more had the right sign. Within one oxidation state, the 2708 changes were off by 67% of their measured mean size, and 92% of the 1736 of a power of ten or more had the right sign. The check of ωB97M-V, whose marks were 2 powers of ten, 50% and 85%, was missed. For the 270 with a ligand that we class, like this one, as binding by one donor, the mean error was +0.3, with a standard deviation of 1.9. For the 23 with this ligand, the mean error was +1.3, with a standard deviation of 1.1. Too few have this case's charges or this ion to give an error for those.", "scatter": "Independent searches of one solute's outer waters scatter by about 6 kJ/mol, which here is a standard deviation of about 1.5 in the value.", "log₁₀ K of binding": {"ωB97M-V": 7.6, "PBE0-D3(BJ)": 8.3, "r²SCAN-D4": 7.2}, "agreement": "The 3 methods agree in sign, and span 1.1, or 14% of ωB97M-V's value. They share the structures and the model of the water, whose errors aren't in that spread."}, {"model": "with no outer waters", "equation": "[Ru(NH₃)(H₂O)₅]³⁺ + NH₃ ⇌ [Ru(NH₃)₂(H₂O)₄]³⁺ + H₂O", "known_error": "Against 553 binding constants that were measured, or follow from measured constants, ωB97M-V's values with no outer waters were 9.3 powers of ten off on average (185% of their mean size), with a mean error of +9.3. The other methods' average misses were: PBE0-D3(BJ) 10.0, r²SCAN-D4 10.1, LC-ωPBE-D3(BJ) 10.4, CCSD(T) 9.1 (on 188). Between like-charged cases that differ only in the ion or the ligand, the 2741 changes were off by 121% of their measured mean size, and 93% of the 1754 of a power of ten or more had the right sign. Within one oxidation state, the 2708 changes were off by 120% of their measured mean size, and 93% of the 1736 of a power of ten or more had the right sign. The check of ωB97M-V, whose marks were 2 powers of ten, 50% and 85%, was missed. For the 270 with a ligand that we class, like this one, as binding by one donor, the mean error was +6.9, with a standard deviation of 5.1. For the 23 with this ligand, the mean error was +3.0, with a standard deviation of 1.5. Too few have this case's charges or this ion to give an error for those.", "log₁₀ K of binding": {"ωB97M-V": 11.5, "PBE0-D3(BJ)": 12.5, "r²SCAN-D4": 11.5, "LC-ωPBE-D3(BJ)": 12.3}, "agreement": "The 4 methods agree in sign, and span 1.0, or 9% of ωB97M-V's value. They share the structures and the model of the water, whose errors aren't in that spread.", "in_another_continuum": {"ωB97M-V in C-PCM": 13.1}}], "free_energy's_parts_kJ_per_mol": {"ωB97M-V energy in a vacuum": -102.2, "ωB97M-V SMD solvation": 26.8, "B3LYP-D4 nuclear motion, with spin and symmetry": 9.8, "total with no outer waters": -65.6, "ωB97M-V change to the model with outer waters": 21.9, "total with 12 outer waters": -43.7}, "species": [{"species": "[Ru(NH₃)(H₂O)₅]³⁺", "spin": "doublet", "spins_tried": ["doublet"], "ωB97M-V_⟨S²⟩": 0.752, "coordination_number": 6, "shape": "octahedral", "opposite_each_other": ["H₂O and H₂O", "H₂O and H₂O", "H₂O and NH₃"], "bonds_to_the_centre": [{"donor": "NH₃", "B3LYP-D4_lengths_Å": [2.078], "ωB97M-V_bond_orders": [0.5]}, {"donor": "H₂O", "B3LYP-D4_lengths_Å": [2.031, 2.032, 2.037, 2.038, 2.131], "ωB97M-V_bond_orders": [0.41, 0.41, 0.4, 0.4, 0.28]}], "ωB97M-V_charges_e": {"Ru": 1.41, "NH₃": 0.34, "H₂O, on average": 0.25}, "ωB97M-V_spin_on_the_centre": 0.93, "most_positive_proton": {"on": "O", "ωB97M-V_charge_e": 0.459, "B3LYP-D4_bond_length_Å": 0.975}, "ωB97M-V_levels_eV": {"highest filled": -10.648, "lowest empty": -1.697}, "ωB97M-V_dipole_D": 3.99, "ωB97M-V_SMD_solvation_energy_kJ_per_mol": -1954.7, "B3LYP-D4_zero_point_energy_kJ_per_mol": 444.2, "symmetry_number": 4, "searched": {"relaxations by the learned potential": 396, "constitutions ranked by DFT": 6, "forms that DFT began to relax": 10}, "its_clusters_with_outer_waters": [{"hydrogen_bonds_given_to_the_outer_waters": 11, "hydrogen_bonds_taken_from_them": 1, "ωB97M-V_charge_on_them_e": 0.91, "B3LYP-D4_bonds_to_the_centre_Å": {"NH₃": [2.086], "H₂O": [2.033, 2.036, 2.039, 2.048, 2.151]}, "ωB97M-V_chemical_potential_less_that_with_no_outer_waters_kJ_per_mol": -94.9}]}, {"species": "NH₃", "spin": "singlet", "most_positive_proton": {"on": "N", "ωB97M-V_charge_e": 0.304, "B3LYP-D4_bond_length_Å": 1.023}, "ωB97M-V_most_negative_donor's_charge_e": -0.91, "ωB97M-V_levels_eV": {"highest filled": -10.225, "lowest empty": 1.528}, "ωB97M-V_dipole_D": 2.06, "ωB97M-V_SMD_solvation_energy_kJ_per_mol": -13.8, "B3LYP-D4_zero_point_energy_kJ_per_mol": 88.7, "symmetry_number": 3, "searched": {"relaxations by the learned potential": 88, "constitutions ranked by DFT": 1, "forms that DFT began to relax": 1}, "its_clusters_with_outer_waters": [{"hydrogen_bonds_given_to_the_outer_waters": 0, "hydrogen_bonds_taken_from_them": 1, "ωB97M-V_charge_on_them_e": -0.11, "ωB97M-V_chemical_potential_less_that_with_no_outer_waters_kJ_per_mol": 13.4}, {"hydrogen_bonds_given_to_the_outer_waters": 0, "hydrogen_bonds_taken_from_them": 1, "ωB97M-V_charge_on_them_e": -0.12, "ωB97M-V_chemical_potential_less_that_with_no_outer_waters_kJ_per_mol": 7.4}, {"hydrogen_bonds_given_to_the_outer_waters": 1, "hydrogen_bonds_taken_from_them": 1, "ωB97M-V_charge_on_them_e": -0.1, "ωB97M-V_chemical_potential_less_that_with_no_outer_waters_kJ_per_mol": 12.0}]}, {"species": "[Ru(NH₃)₂(H₂O)₄]³⁺", "spin": "doublet", "spins_tried": ["doublet"], "ωB97M-V_⟨S²⟩": 0.754, "coordination_number": 6, "shape": "octahedral", "opposite_each_other": ["H₂O and H₂O", "H₂O and NH₃", "H₂O and NH₃"], "bonds_to_the_centre": [{"donor": "NH₃", "B3LYP-D4_lengths_Å": [2.069, 2.07], "ωB97M-V_bond_orders": [0.5, 0.5]}, {"donor": "H₂O", "B3LYP-D4_lengths_Å": [2.03, 2.03, 2.115, 2.116], "ωB97M-V_bond_orders": [0.41, 0.41, 0.3, 0.3]}], "ωB97M-V_charges_e": {"Ru": 1.37, "NH₃, on average": 0.35, "H₂O, on average": 0.23}, "ωB97M-V_spin_on_the_centre": 0.96, "most_positive_proton": {"on": "O", "ωB97M-V_charge_e": 0.458, "B3LYP-D4_bond_length_Å": 0.974}, "ωB97M-V_levels_eV": {"highest filled": -10.529, "lowest empty": -1.601}, "ωB97M-V_dipole_D": 3.51, "ωB97M-V_SMD_solvation_energy_kJ_per_mol": -1910.9, "B3LYP-D4_zero_point_energy_kJ_per_mol": 479.2, "symmetry_number": 2, "searched": {"relaxations by the learned potential": 528, "constitutions ranked by DFT": 8, "forms that DFT began to relax": 14}, "B3LYP-D4_harmonic_wavenumbers_cm⁻¹": "76 95 128 141 149 157 164 182 200 205 223 234 239 274 287 382 391 400 417 482 495 500 504 522 547 739 759 774 786 815 824 845 850 1325 1334 1575 1580 1582 1585 1596 1598 1630 1651 3421 3423 3522 3523 3527 3529 3689 3695 3713 3716 3770 3772 3787 3788", "B3LYP-D4_atoms_Å": "Ru 0.000 0.000 0.000; N -0.209 1.081 -1.753; H 0.674 1.509 -2.055; H -0.540 0.496 -2.528; H -0.888 1.844 -1.650; N -2.024 -0.423 0.071; H -2.591 0.433 0.090; H -2.283 -0.969 0.900; H -2.332 -0.960 -0.749; O 0.298 -1.690 -1.085; O 2.065 0.457 -0.029; O 0.234 -1.066 1.812; O -0.325 1.694 1.070; H 0.148 -2.551 -0.653; H 2.614 -0.027 0.612; H -0.277 -1.889 1.912; H -0.601 1.604 2.000; H 0.338 2.407 1.019; H 1.101 -1.761 -1.632; H 2.527 0.394 -0.884; H 1.152 -1.292 2.044", "its_clusters_with_outer_waters": [{"hydrogen_bonds_given_to_the_outer_waters": 12, "hydrogen_bonds_taken_from_them": 1, "ωB97M-V_charge_on_them_e": 0.76, "B3LYP-D4_bonds_to_the_centre_Å": {"NH₃": [2.076, 2.085], "H₂O": [2.017, 2.029, 2.074, 2.164]}, "ωB97M-V_chemical_potential_less_that_with_no_outer_waters_kJ_per_mol": -71.1}], "the_first_cluster's_B3LYP-D4_atoms_Å": "Ru 0.000 0.000 0.000; N 0.139 1.024 -1.811; H 0.364 2.014 -1.671; H 0.859 0.651 -2.441; H -0.750 0.976 -2.326; N -2.044 0.353 0.069; H -2.473 0.278 -0.866; H -2.236 1.298 0.416; H -2.523 -0.299 0.697; O -0.405 -1.713 -1.008; O 2.026 -0.447 0.021; O -0.164 -1.066 1.876; O 0.303 1.735 0.984; H -0.465 -2.522 -0.434; H 2.391 -0.431 0.934; H -0.329 -2.031 1.696; H 0.482 1.750 1.966; H 0.802 2.474 0.514; H 0.102 -1.923 -1.860; H 2.701 -0.048 -0.601; H 0.703 -1.016 2.337; O 4.460 1.604 2.159; H 3.792 0.903 2.320; H 5.317 1.155 2.223; O 3.872 0.544 -1.593; H 4.697 0.040 -1.524; H 4.065 1.437 -1.203; O 4.143 2.838 -0.224; H 4.852 3.486 -0.358; H 4.298 2.432 0.672; O 2.402 -0.298 2.768; H 1.898 0.410 3.241; H 2.806 -0.855 3.451; O 0.854 -2.222 -3.219; H 1.438 -1.454 -3.447; H 1.447 -2.983 -3.132; O 1.567 -5.203 1.189; H 2.085 -5.018 1.989; H 2.201 -5.106 0.461; O 0.696 1.630 3.607; H -0.185 1.253 3.862; H 0.825 2.438 4.126; O -1.680 0.351 3.742; H -1.916 -0.185 4.515; H -1.296 -0.281 3.095; O -0.547 -3.538 0.929; H -1.353 -4.050 1.094; H 0.216 -4.167 1.032; O 1.529 3.523 -0.443; H 1.382 4.448 -0.195; H 2.506 3.373 -0.371; O -2.605 0.273 -2.834; H -2.601 -0.618 -3.217; H -3.295 0.748 -3.321; O 2.283 0.015 -3.729; H 2.974 0.252 -3.065; H 2.642 0.244 -4.599"}], "run_times": ["a search by a learned potential (OrbMol-v2, with a cheap continuum), with single points by B3LYP-D4 in C-PCM water in PySCF, 6 runs (3 to 23 atoms): 18 to 225 s each on 8 vCPUs (AMD EPYC, Intel Xeon).", "relaxation of the likeliest forms by B3LYP-D4 in C-PCM water, in PySCF, 4 runs (20 to 21 atoms): 801 to 1,263 s each on 8 vCPUs (AMD EPYC, Intel Xeon).", "a search by a learned potential (OrbMol-v2, with a cheap continuum), with single points and forces by B3LYP-D4 in C-PCM water in PySCF, 2 runs (20 to 21 atoms): 139 to 267 s each on 8 vCPUs (AMD EPYC, Intel Xeon).", "relaxation of the likeliest forms by B3LYP-D4 in C-PCM water, in PySCF, 2 runs (3 to 4 atoms): 17 to 23 s each on 4 vCPUs (AMD EPYC).", "vibrations by B3LYP-D4 in C-PCM water, in PySCF, 2 runs (3 to 4 atoms): 5 to 7 s each on 4 vCPUs (AMD EPYC).", "def2-TZVPD single points in PySCF, in four functionals in SMD water, and in ωB97M-V also in C-PCM and a vacuum, 10 runs (3 to 21 atoms): 11 to 610 s each on 4 vCPUs (AMD EPYC, Intel Xeon).", "vibrations by B3LYP-D4 in C-PCM water, in PySCF, 2 runs (20 to 21 atoms): 417 to 766 s each on 16 vCPUs (AMD EPYC, Intel Xeon).", "a search of outer waters by a learned potential (OrbMol-v2, with a cheap continuum), 5 runs (40 to 57 atoms): 514 to 936 s each on 32 vCPUs (AMD EPYC, Intel Xeon).", "relaxation with outer waters by B3LYP-D4 in C-PCM water, in PySCF, 5 runs (40 to 57 atoms): 252 to 1,326 s each on 16 vCPUs (AMD EPYC).", "vibrations with outer waters by B3LYP-D4 in C-PCM water, in PySCF, 9 runs (40 to 57 atoms): 763 to 2,641 s each on 32 vCPUs (AMD EPYC, Intel Xeon).", "def2-TZVPD single points in PySCF, in three functionals in SMD water, 2 runs (56 to 57 atoms): 1,563 to 1,636 s each on 16 vCPUs (AMD EPYC).", "def2-TZVPD single points in PySCF, in three functionals in SMD water, 3 runs (40 atoms): 663 to 699 s each on 8 vCPUs (AMD EPYC)."]}